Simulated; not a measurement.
{"formula": "LaSc2P3", "space_group": "P-3m1", "property": "relaxed structure and formation energy", "method": {"name": "r²SCAN", "program": "dft", "known_error": "On compounds other than oxides and halides in our tests, it missed measured formation enthalpies by 0.06 eV per atom and volumes by 1.6% on average. Its competing phases and elements may have used any of our builds. Put on one zero, their energies agreed within 0.13 meV per atom in nine of ten, but about one magnetic run in fifty ended in another state."}, "notes": ["A learned potential took the relaxation's first steps, and DFT finished it. No distortion of lower symmetry was looked for, except any that an order of spins or orbitals brings, so the crystal may be unstable against one.", "The hull is built from a list of measured and predicted phases of these elements, in the same method. Most of those were relaxed by a learned potential and then loosely by DFT, which in a few left the potential's cell as it was.", "In our tests the cohesive energies of 22 transition metals missed by 0.4 eV per atom on average, and a compound carries its elements' errors in proportion.", "The states at the Fermi level are averaged over about 0.1 eV.", "A label such as P1 counts that element's sites, in the structure's order.", "Our list of phases has no other structure of this formula, so none was compared."], "structure": {"cell": {"a": 3.944, "c": 9.639}, "sites": [["La", "1a", 0, 0, 0], ["Sc", "2d", "1/3", "2/3", 0.3465], ["P", "1b", 0, 0, 0.5], ["P", "2d", "1/3", "2/3", 0.8063]], "relaxed_in": "r²SCAN", "before_relaxation": {"source": "a calculated one from the Open Quantum Materials Database", "space_group": "P-3m1", "cell": {"a": 3.937, "c": 9.592}, "sites": [["La", "1a", 0, 0, 0], ["Sc", "2d", "1/3", "2/3", 0.3469], ["P", "1b", 0, 0, 0.5], ["P", "2d", "1/3", "2/3", 0.8057]]}}, "values": {"formation_energy_eV_per_atom": -1.667, "energy_above_hull_meV_per_atom": 69, "cohesive_energy_eV_per_atom": 5.36, "band_gap_eV": 0.0, "states_at_fermi_level_per_eV_per_atom": 0.1, "unenhanced_sommerfeld_coefficient_mJ_per_K2_per_mol_of_atoms": 0.24, "density_g_per_cm3": 4.12, "volume_Å3_per_atom": 21.64, "magnetic_order": "none", "dimensions_of_bonding": 3, "is_polar": false, "nearest_neighbours_Å": {"Sc–P": 2.71, "La–P": 2.94}, "neighbours": {"La": "6 P at 2.94 Å and 6 La at 3.94 Å [LaP₆ octahedron, angles 84 to 96°]", "Sc": "6 P (3 at 2.71 and 3 at 2.72 Å) [ScP₆ octahedron, angles 87 to 93°]", "P1": "6 Sc at 2.72 Å", "P2": "3 Sc at 2.71 Å and 3 La at 2.94 Å"}, "shortest_distances_of_other_pairs_Å": {"Sc–Sc": 3.73}, "lowest_mixture_of_other_formulas": [{"formula": "ScP", "space_group": "Fm-3m", "share_of_atoms": 0.667, "formation_energy_eV_per_atom": -1.693, "structure_is_from": "the Materials Project"}, {"formula": "LaP", "space_group": "Fm-3m", "share_of_atoms": 0.333, "formation_energy_eV_per_atom": -1.823, "structure_is_from": "the Materials Project"}], "energy_above_that_mixture_meV_per_atom": 69}, "notes_on_the_results": {"notes": ["Through its 6 P, La shares edges with 6 La and 6 Sc, and corners with 6 Sc. Through its 6 P, Sc shares edges with 3 La and 9 Sc, and corners with 3 La and 3 Sc (Sc–P–Sc 180°).", "The formation energy is relative to double hcp La, hcp Sc (ferromagnetic in r²SCAN, unlike the real metal; the moments lower that metal by about 40 meV per Sc atom) and black P (measured enthalpies usually start from red P or else from white P, which lies higher).", "No lower state came from starting with parallel spins.", "Its electrons could fill whole bands, but these overlap the next by at least 0.74 eV."]}, "run_times": {"relaxation_and_ground_state": ["The learned potential PET-MAD, first guess at the structure, which DFT may not use (6 atoms): 13 s on 4 vCPUs (AMD EPYC).", "r²SCAN single point, 5 runs (6 atoms): from 6 s (243 k-points, light settings) to 9 s (243 k-points, spin-polarised, light settings) on 4 vCPUs (AMD EPYC), summing to 38 s.", "r²SCAN relaxation (6 atoms, 400 k-points, 5 steps): 10 s on 4 vCPUs (AMD EPYC).", "r²SCAN single point with band energies (6 atoms, 400 k-points, bands at 235 k-points): 14 s on 4 vCPUs (AMD EPYC).", "Together these used 5.0 vCPU-minutes."]}}